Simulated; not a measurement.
{"material": "amorphous SiO₂/largely crystalline HfO₂ with an oxide layer of 75% Al and 25% W", "family": "dipole layers between amorphous silica and largely crystalline hafnia", "design": {"dopant": "W", "codopant": "Al", "share": 75}, "added_cations_1e14_per_cm2": {"Al": 5.44, "W": 1.81}, "method": "Learned potentials made this structure. NEP89 quenched the two films, and PET-MAD relaxed them, and then, with every mass set to 25 u, melted the middle of the stack at 5000 K, held it at 3200 K for 4.5 ps, cooled it to 1400 K in 9 ps and then to 100 K, and relaxed it. r²SCAN at 500 eV (PAW, Γ point, dipole correction) then relaxed it for up to 12 steps, towards 0.12 eV/Å. Atoms tagged 0 stayed where the potentials put them, and those tagged 2 moved as one body. The undoped stacks' and crystalline oxides' values were calculated beforehand in the DFT code, with the same PAW files. A threshold shift is the vacuum step of a blank, which is the same stack with a layer of HfO₂, less this stack's.", "check_against_measurements": "This method missed its check: for six elements, differences between mean shifts were 0.32 V off, where 0.25 was allowed and predicting no change gives 0.44. That supports a large change's direction, and not its size. The other quantities are unchecked. Measured with Al alone, in other stacks: +40 mV for each 10¹⁴/cm² (Suarez-Segovia et al., IEEE Electron Device Letters), and +0.12 V for 0.56 nm of its oxide (Zheng et al., IEEE Transactions on Electron Devices, 2022). No measured shift was compared for W.", "limits": "There is no silicon channel, gate metal or fixed charge, and the layer was put at the interface by hand. The potentials have no explicit long-range electrostatics. PET-MAD's energies favour large dipoles more than r²SCAN's do, so it probably exaggerates differences between layers. The slab's free faces can set its gap. The melt's height is fixed by an assumed volume for each oxide, which the added thickness mostly repeats.", "note": "This is one small glass. Its step scatters from glass to glass by 0.6 to 1.2 V, depending on the layer, so only the mean of many is a prediction. A state's shares are as the DFT code divides it among the atoms, and another division would give other shares.", "zero_of_the_shifts": "The blank only adds HfO₂ to HfO₂, which should shift nothing, yet its vacuum step lies 0.26 ± 0.05 V from that of the stack with no layer, for an unknown cause. So the zero of these shifts is unsure by about that much, and those from the blank were mostly more negative than the measured ones.", "threshold_shift_of_all_cells_V": {"mean": 0.065, "standard_error": 0.077, "cells": 125, "mean_from_the_stack_with_no_layer": 0.329}, "r2SCAN": {"vacuum_step_hafnia_less_silica_eV": -1.094, "slab_gap_eV": 3.321, "highest_filled_state_shares": {"Si": 0.0, "O": 0.95, "Hf": 0.04, "Al": 0.0, "W": 0.0}, "lowest_empty_state_shares": {"Si": 0.0, "O": 0.4, "Hf": 0.05, "Al": 0.01, "W": 0.55}, "threshold_shift_V": 0.242, "largest_force_left_eV_per_angstrom": 0.099, "dopants": {"Al": {"effective_coordination_number": 4.33, "oxygen_bond_angstrom": 1.805, "share_of_its_oxygens_on_Si": 0.29, "share_of_its_oxygens_on_Hf": 0.57}, "W": {"effective_coordination_number": 4.2, "oxygen_bond_angstrom": 1.796, "share_of_its_oxygens_on_Si": 0.0, "share_of_its_oxygens_on_Hf": 0.67}}, "Si_O_Si_bridges": 45, "oxygens_on_one_Si": 6, "O_O_bonds": 0}, "structure_from_the_learned_potentials": {"cell_angstrom": [10.5, 10.5, 29.0], "elements": "Si O Si O O O O O O Si O O O O Si Si O Si O Si O O O O Si O Si Si O O Si O O Si Si Si O O O Si O Si O O O Si Si Si Si O O O O O O O O O O O Si Si O O Si O O Si O O O O O O O Hf Hf O O Hf O O O Hf O O Hf O Hf O O Hf O Hf O O Hf Hf O O Hf O O Hf O O O O Hf Hf Hf O O O O O Hf O Hf O O O O O O O O Hf Hf O O O Hf Hf Hf O O O O O O Hf Hf O O O O Al O Al Al O O O O O O O O O W Al Al Al O O W", "tags": "00010100001101010001111001111001111101100101001000011001000111011110001111212111112121212121211111221211212122221112212222211211122122121222122211111111111111111111111", "positions_angstrom": [[9.522, 5.212, 6.393], [1.116, 10.161, 7.604], [8.882, 2.516, 6.387], [2.562, 9.164, 11.55], [2.77, 6.05, 5.561], [8.472, 3.158, 12.47], [8.828, 3.955, 5.61], [6.67, 3.954, 8.959], [2.35, 8.626, 5.679], [1.227, 9.735, 6.014], [1.268, 7.29, 12.871], [9.866, 5.506, 12.391], [7.623, 1.512, 6.12], [4.394, 8.481, 9.866], [9.323, 7.994, 6.333], [3.281, 4.447, 9.149], [2.025, 3.406, 5.298], [4.542, 7.228, 8.844], [2.175, 1.933, 7.349], [3.655, 9.805, 10.482], [8.591, 1.27, 10.536], [0.688, 1.858, 9.424], [4.688, 0.173, 11.314], [5.944, 7.46, 8.025], [6.15, 8.318, 6.645], [2.572, 8.918, 14.225], [10.407, 6.967, 11.976], [9.779, 7.868, 9.421], [2.822, 0.232, 9.433], [8.635, 5.38, 7.761], [1.447, 2.0, 5.892], [7.411, 9.489, 10.683], [6.323, 2.441, 10.91], [7.803, 8.019, 11.276], [9.902, 3.901, 12.713], [0.47, 3.327, 10.129], [1.71, 0.561, 5.171], [4.22, 3.163, 9.495], [6.555, 7.347, 12.024], [3.375, 7.465, 6.129], [9.518, 6.581, 5.551], [7.652, 1.947, 11.719], [7.717, 8.217, 6.225], [4.161, 5.795, 9.538], [3.365, 7.484, 7.755], [2.111, 4.739, 6.275], [2.691, 8.115, 12.737], [8.258, 4.146, 8.736], [6.875, 0.624, 7.286], [3.033, 4.495, 7.57], [9.944, 7.774, 7.839], [7.114, 0.903, 12.787], [0.484, 3.16, 11.76], [5.924, 9.937, 6.738], [8.842, 2.826, 7.984], [9.818, 9.467, 9.781], [4.935, 7.755, 5.674], [0.576, 4.932, 6.773], [10.242, 9.147, 5.645], [0.357, 7.125, 10.403], [8.459, 10.357, 9.75], [5.758, 2.687, 9.419], [5.98, 1.523, 8.278], [8.338, 7.24, 9.933], [5.56, 7.6, 13.312], [9.501, 4.101, 9.883], [10.434, 7.061, 15.367], [1.67, 0.915, 8.501], [10.326, 1.927, 6.015], [8.086, 10.448, 8.131], [1.802, 4.255, 9.819], [4.013, 7.199, 12.815], [4.679, 3.653, 19.673], [9.155, 7.992, 12.251], [1.362, 4.619, 23.824], [4.996, 2.103, 15.755], [8.367, 6.064, 22.294], [1.269, 0.89, 20.161], [9.58, 1.583, 15.247], [1.501, 10.205, 18.383], [7.011, 6.706, 17.822], [0.389, 1.585, 17.724], [6.61, 2.228, 21.818], [10.277, 2.332, 19.668], [1.355, 2.176, 23.762], [8.722, 3.558, 19.353], [3.11, 3.472, 23.401], [1.23, 6.36, 20.255], [6.612, 3.478, 23.405], [3.116, 3.267, 16.244], [4.865, 9.87, 23.821], [3.085, 2.477, 19.781], [10.108, 7.471, 21.803], [2.917, 7.361, 19.706], [5.989, 3.665, 15.21], [8.363, 8.728, 20.154], [10.132, 7.753, 19.789], [4.772, 10.486, 18.284], [6.615, 10.198, 22.008], [8.367, 9.876, 23.819], [6.387, 2.787, 19.332], [3.115, 4.942, 22.009], [4.581, 5.443, 16.681], [6.7, 7.584, 19.617], [10.111, 10.198, 21.997], [4.902, 1.034, 20.1], [3.109, 2.221, 21.813], [6.07, 6.673, 14.543], [4.865, 0.813, 22.299], [10.114, 8.725, 23.387], [1.362, 0.81, 22.286], [10.103, 2.225, 21.807], [6.761, 4.2, 17.938], [2.58, 5.96, 18.182], [8.316, 6.231, 20.115], [8.363, 2.183, 23.77], [4.865, 6.061, 22.297], [1.393, 3.481, 19.607], [3.116, 8.724, 23.391], [6.625, 7.476, 21.812], [3.118, 7.47, 21.808], [3.116, 10.194, 22.0], [4.859, 4.622, 23.829], [8.788, 9.229, 15.827], [1.354, 8.792, 19.808], [1.364, 7.428, 23.756], [4.864, 6.788, 20.069], [8.469, 5.26, 18.31], [0.874, 2.391, 15.961], [8.374, 7.432, 23.769], [6.614, 4.949, 22.015], [5.665, 1.812, 17.694], [8.362, 0.817, 22.292], [1.364, 6.056, 22.29], [6.498, 5.391, 16.021], [4.857, 2.179, 23.775], [9.856, 6.847, 17.973], [4.87, 7.429, 23.767], [8.364, 4.627, 23.826], [10.113, 4.943, 22.005], [0.888, 4.478, 16.529], [6.62, 8.726, 23.397], [10.11, 3.472, 23.397], [1.365, 9.87, 23.812], [6.724, 0.891, 15.338], [1.881, 0.971, 15.202], [2.489, 6.334, 15.341], [3.279, 10.482, 14.864], [8.184, 0.824, 17.598], [8.264, 10.126, 19.054], [10.171, 5.296, 15.471], [5.482, 9.172, 13.635], [8.485, 1.015, 20.116], [6.515, 9.465, 18.692], [4.371, 1.121, 13.997], [10.409, 3.936, 14.285], [2.978, 1.133, 18.275], [3.426, 9.005, 18.565], [8.575, 5.124, 16.176], [9.866, 9.438, 18.308], [2.839, 5.137, 16.643], [5.496, 0.254, 12.853], [1.536, 7.825, 15.25], [9.983, 8.238, 16.817], [4.294, 0.018, 16.297], [1.208, 8.856, 16.656], [8.333, 0.476, 15.888]]}, "structure_after_r2SCAN": {"cell_angstrom": [10.5, 10.5, 29.0], "elements": "Si O Si O O O O O O Si O O O O Si Si O Si O Si O O O O Si O Si Si O O Si O O Si Si Si O O O Si O Si O O O Si Si Si Si O O O O O O O O O O O Si Si O O Si O O Si O O O O O O O Hf Hf O O Hf O O O Hf O O Hf O Hf O O Hf O Hf O O Hf Hf O O Hf O O Hf O O O O Hf Hf Hf O O O O O Hf O Hf O O O O O O O O Hf Hf O O O Hf Hf Hf O O O O O O Hf Hf O O O O Al O Al Al O O O O O O O O O W Al Al Al O O W", "tags": "00010100001101010001111001111001111101100101001000011001000111011110001111212111112121212121211111221211212122221112212222211211122122121222122211111111111111111111111", "positions_angstrom": [[9.522, 5.212, 6.393], [1.116, 10.161, 7.604], [8.882, 2.516, 6.387], [2.408, 9.1, 11.461], [2.77, 6.05, 5.561], [8.325, 3.076, 12.399], [8.828, 3.955, 5.61], [6.67, 3.954, 8.959], [2.35, 8.626, 5.679], [1.227, 9.735, 6.014], [1.007, 7.282, 12.875], [9.676, 5.419, 12.364], [7.623, 1.512, 6.12], [4.359, 8.467, 9.865], [9.323, 7.994, 6.333], [3.267, 4.451, 9.149], [2.025, 3.406, 5.298], [4.542, 7.228, 8.844], [2.175, 1.933, 7.349], [3.579, 9.763, 10.48], [8.506, 1.19, 10.562], [0.682, 1.854, 9.421], [4.584, 0.116, 11.34], [5.944, 7.46, 8.025], [6.15, 8.318, 6.645], [2.299, 8.81, 14.144], [10.179, 6.883, 11.953], [9.686, 7.819, 9.411], [2.812, 0.226, 9.418], [8.635, 5.38, 7.761], [1.447, 2.0, 5.892], [7.281, 9.429, 10.601], [6.226, 2.379, 10.888], [7.613, 7.943, 11.183], [9.738, 3.812, 12.65], [0.459, 3.321, 10.126], [1.71, 0.561, 5.171], [4.199, 3.162, 9.464], [6.339, 7.244, 11.856], [3.375, 7.465, 6.129], [9.518, 6.581, 5.551], [7.516, 1.842, 11.708], [7.717, 8.217, 6.225], [4.156, 5.793, 9.534], [3.365, 7.484, 7.755], [2.111, 4.739, 6.275], [2.48, 8.06, 12.663], [8.258, 4.146, 8.736], [6.875, 0.624, 7.286], [3.033, 4.495, 7.57], [9.944, 7.774, 7.839], [6.96, 0.807, 12.783], [0.4, 3.13, 11.752], [5.924, 9.937, 6.738], [8.842, 2.826, 7.984], [9.738, 9.403, 9.819], [4.935, 7.755, 5.674], [0.576, 4.932, 6.773], [10.242, 9.147, 5.645], [0.212, 7.033, 10.41], [8.388, 10.3, 9.751], [5.734, 2.69, 9.397], [5.98, 1.523, 8.278], [8.222, 7.192, 9.852], [5.344, 7.481, 13.158], [9.497, 4.102, 9.873], [9.959, 6.886, 15.18], [1.67, 0.915, 8.501], [10.326, 1.927, 6.015], [8.086, 10.448, 8.131], [1.794, 4.252, 9.839], [3.778, 7.116, 12.69], [4.148, 3.444, 19.515], [8.923, 7.897, 12.206], [0.765, 4.417, 23.63], [4.532, 1.984, 15.664], [7.77, 5.862, 22.1], [0.705, 0.689, 19.97], [9.106, 1.468, 15.106], [0.957, 10.026, 18.183], [6.506, 6.504, 17.626], [-0.145, 1.398, 17.546], [6.013, 2.026, 21.624], [9.734, 2.129, 19.48], [0.758, 1.973, 23.568], [8.191, 3.369, 19.218], [2.514, 3.269, 23.207], [0.653, 6.184, 20.048], [6.015, 3.276, 23.211], [2.654, 3.125, 16.084], [4.268, 9.667, 23.627], [2.538, 2.289, 19.597], [9.512, 7.269, 21.61], [2.348, 7.201, 19.528], [5.57, 3.485, 15.052], [7.798, 8.541, 19.955], [9.576, 7.579, 19.594], [4.226, 10.303, 18.123], [6.018, 9.996, 21.814], [7.771, 9.674, 23.625], [5.885, 2.604, 19.211], [2.518, 4.74, 21.815], [4.13, 5.29, 16.472], [6.139, 7.383, 19.416], [9.515, 9.995, 21.803], [4.288, 0.818, 19.939], [2.513, 2.019, 21.619], [5.796, 6.488, 14.347], [4.268, 0.61, 22.105], [9.518, 8.523, 23.193], [0.766, 0.607, 22.092], [9.507, 2.023, 21.613], [6.256, 4.012, 17.796], [2.134, 5.795, 18.023], [7.74, 6.041, 19.933], [7.766, 1.981, 23.576], [4.268, 5.858, 22.104], [0.831, 3.279, 19.448], [2.519, 8.521, 23.197], [6.028, 7.274, 21.618], [2.522, 7.267, 21.614], [2.52, 9.992, 21.806], [4.262, 4.419, 23.635], [8.323, 9.08, 15.583], [0.788, 8.62, 19.617], [0.768, 7.226, 23.563], [4.293, 6.629, 19.873], [7.958, 5.059, 18.159], [0.418, 2.263, 15.825], [7.778, 7.23, 23.575], [6.017, 4.747, 21.821], [5.191, 1.617, 17.576], [7.766, 0.614, 22.098], [0.767, 5.853, 22.096], [6.062, 5.21, 15.846], [4.261, 1.976, 23.581], [9.329, 6.672, 17.764], [4.273, 7.227, 23.573], [7.767, 4.424, 23.632], [9.517, 4.74, 21.811], [0.442, 4.326, 16.495], [6.023, 8.524, 23.203], [9.513, 3.27, 23.203], [0.769, 9.667, 23.618], [6.204, 0.72, 15.178], [1.406, 0.871, 14.996], [2.001, 6.192, 15.184], [2.826, 10.423, 14.72], [7.701, 0.603, 17.376], [7.697, 9.924, 18.843], [9.748, 5.142, 15.42], [5.342, 9.031, 13.543], [7.853, 0.83, 19.903], [5.959, 9.261, 18.488], [3.99, 0.993, 13.877], [10.136, 3.801, 14.239], [2.429, 0.973, 18.07], [2.857, 8.843, 18.376], [8.133, 4.887, 16.04], [9.321, 9.24, 18.109], [2.384, 5.001, 16.473], [5.31, 0.173, 12.919], [1.057, 7.691, 14.985], [9.481, 8.07, 16.605], [3.804, -0.104, 16.153], [0.685, 8.718, 16.408], [7.849, 0.321, 15.659]]}, "run_times": ["melt and quench of 2 cells with the learned potential PET-MAD, 64 runs (167 atoms): 2,477 to 5,431 s each on 4 vCPUs (AMD EPYC, Intel Xeon).", "r²SCAN relaxation, 128 runs (167 atoms): 90 to 1,024 s each on 16 vCPUs (AMD EPYC, Intel Xeon).", "HSE06 single point, 4 runs (167 atoms): 403 to 511 s each on 16 vCPUs (AMD EPYC)."]}